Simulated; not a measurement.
{"formula": "Cs3La3HfS8", "space_group": "R-3m", "property": "Bader charges", "method": {"name": "r²SCAN+rVV10, with Bader's analysis of the density", "program": "our DFT code", "known_error": "In our tests on over 100 crystals, our DFT code's and VASP's mean charges of an element differed by 0.01 e in the median, and by about 0.3 e at most, in perchlorates, where our DFT code's match a calculation with all the electrons."}, "notes": ["A Bader charge is not an oxidation state: in a salt it's usually smaller, and in an alloy it also counts how the atoms share the space.", "Our own script averages the atoms' charges, and gives any maximum of the density on a bond between two like atoms of a non-metal or metalloid to those atoms.", "The values leave out spin–orbit coupling.", "The remaining notes are on the crystal's structure and ground state.", "The gap in r²SCAN+rVV10 is typically 20 to 30% too narrow, by our tests."], "values": {"mean_charges_e": {"Cs": 0.81, "La": 1.92, "Hf": 2.28, "S": -1.31}, "mean_basin_volumes_Å3": {"Cs": 37.3, "La": 21.6, "Hf": 12.8, "S": 34.0}}, "structure": {"cell": {"a": 8.32, "c": 24.444}, "sites": [["Cs", "9d", 0.5, 0, 0.5], ["La", "9e", 0.5, 0, 0], ["Hf", "3a", 0, 0, 0], ["S", "6c", 0, 0, 0.2699], ["S", "18h", 0.1501, 0.8499, 0.0586]], "relaxed_in": "r²SCAN+rVV10", "starting_structure": "a calculated one from the Alexandria database"}, "ground_state": {"method": "r²SCAN+rVV10", "program": "our DFT code", "energy_above_hull_meV_per_atom": 40, "magnetic_order": "none"}, "notes_on_the_results": {"notes": ["The basins leave out 6% of the cell, where the density is under 0.001 electrons per bohr³."]}, "run_times": {"this_property": ["Our DFT code, r²SCAN+rVV10 single point with Bader charges (15 atoms, 108 k-points): 64 s on 4 vCPUs (Intel Xeon)."]}}